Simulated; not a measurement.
{"formula": "NaInSe2", "space_group": "R-3m", "property": "relaxed structure and ground state", "method": {"name": "RPBE", "program": "dft", "in_general": "The crystal is relaxed with density functional theory in a plane-wave PAW code, using RPBE, a GGA functional, with spin. DFT starts from a learned potential's guess (PET-MAD or PET-OMat) where that lies near the starting structure, and from the starting structure too where the guess goes far. A few collinear magnetic orders are tried wherever a moment survives, and the relaxation keeps the starting symmetry unless such an order lowers it. All this is at 0 K, for perfectly ordered crystals, without zero-point energy, spin–orbit coupling, a Hubbard U or long-range dispersion forces."}, "values": {"volume_Å3_per_atom": 25.97, "density_g_per_cm3": 4.73, "formation_energy_eV_per_atom": -0.752, "band_gap_eV": 0.98, "least_direct_gap_eV": 1.12, "magnetic_order": "none"}, "structure": {"cell": {"a": 4.09, "c": 21.515}, "sites": [["Na", "3a", 0, 0, 0], ["In", "3b", 0, 0, 0.5], ["Se", "6c", 0, 0, 0.2394]], "relaxed_in": "RPBE", "starting_structure": "a measured one from the Crystallography Open Database", "before_relaxation": {"space_group": "R-3m", "cell": {"a": 3.972, "c": 20.89}, "sites": [["Na", "3a", 0, 0, 0], ["In", "3b", 0, 0, 0.5], ["Se", "6c", 0, 0, 0.24]]}}, "measured": ["Measured at an unlisted temperature: a = 3.972 Å and c = 20.890 Å (Hoppe et al., Zeitschrift für anorganische und allgemeine Chemie 309, 49, 1961; COD 1537426). The relaxed volume is 9.2% larger. In the measured cell, the relaxed fractional coordinates put every atom within 0.02 Å of its measured place."], "notes_on_the_results": {"notes": ["Relaxed NaInSe₂: space group R-3m, 4 atoms in the primitive cell, 25.97 Å³ per atom, 4.73 g/cm³", "Neighbours: Na has 6 Se at 3.11 Å [NaSe₆ octahedron, angles 82 to 98°]. In has 6 Se at 2.83 Å [InSe₆ octahedron]. Se has 3 In at 2.83 Å and 3 Na at 3.11 Å.", "Formation energy: −0.752 eV per atom, from bcc Na (space group Im-3m), tetragonal In (space group I4/mmm) and trigonal Se (space group P3_121).", "Magnetism: no moments survive from a start with parallel spins.", "Band gap (RPBE): 0.98 eV, indirect, from a point near k = (0, 0.13, 0.98) to Γ. The least direct gap is 1.12 eV, at Γ. Here k is in the reciprocal axes of the conventional cell."]}, "run_times": {"this_calculation": ["RPBE single point, 2 runs (4 atoms): 3 s (392 k-points) and 4 s (108 k-points, spin-polarised) on 4 vCPUs (Intel Xeon).", "RPBE relaxation, 2 runs (4 atoms): 6 s (196 k-points, 2 steps) and 8 s (108 k-points, 6 steps) on 4 vCPUs (Intel Xeon).", "RPBE single point with band energies, 3 runs (4 atoms, 108 k-points): from 2 s (bands at 14 k-points) to 5 s (bands at 69 k-points) on 4 vCPUs (Intel Xeon), summing to 9 s.", "Together these used 2.0 vCPU-minutes."]}}